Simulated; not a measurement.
{"molecule": "MoCp(OMe)", "what": "How (cyclopentadienyl)(methoxo)molybdenum ionises, takes up an electron and breaks into ions, in the gas", "formula": "C6H8MoO", "ligands": {"Cp": "cyclopentadienyl", "OMe": "methoxo"}, "about": "Each species is calculated as one molecule in vacuum, in its lowest form found. Molecules are chosen to fill series, and some have never been made.", "series": ["The ions of MCp(OMe), in the gas", "The ions of Mo(OMe)X, in the gas", "The ions of MoCpX, in the gas", "The ions of MoCpₙ(OMe), in the gas", "The ions of MoCp₂₋ₙ(OMe)ₙ, in the gas", "The ions of MoCp(OMe)ₙ, in the gas", "Ions by the loss of Cp from MCp(OMe), in the gas", "Ions by the loss of X from Mo(OMe)X, in the gas", "Ions by the loss of Cp from MoCpX, in the gas", "Ions by the loss of Cp from MoCp(OMe)ₙ, in the gas", "Ions by the loss of OMe from MCp(OMe), in the gas", "Ions by the loss of OMe from Mo(OMe)X, in the gas", "Ions by the loss of X from MoCpX, in the gas", "Ions by the loss of OMe from MoCpₙ(OMe), in the gas"], "method": {"program": "PySCF 2.15.1, with density fitting. Our own code converges most of its orbitals, by direct minimisation, moves the atoms, and does some of its sums in a faster order.", "structures": "Relaxed in ωB97X-D3(BJ) and def2-TZVP (def2-SVP on C and H past 12 atoms), with core potentials beyond Kr, and with diffuse s and p functions for an anion. Differences of its forces gave the harmonic vibrations. Hirshfeld's charges and spins rest on spherical, spin-restricted Hartree–Fock atoms in their ground configurations, with fractional fillings.", "search": "A neutral's shapes, conformers and spins were searched with the learned potential OrbMol-v2, and then with DFT. Each ion was relaxed in its likely spins, first in def2-SVP, from the neutral's structure, from forms that the potential proposed and, with up to 8 atoms, from stretched and bent ones. It's the lowest form that any start reached, even if its bonds changed. Other isomers weren't searched for, and may lie lower.", "energies": "Differences of single points on those structures, with all electrons and scalar relativity (X2C), in x2c-TZVPPall with diffuse s, p and d functions (on H, x2c-TZVPall with a diffuse s). Each electronic state is the lowest found in ωB97X-D3(BJ), and the other methods start from it. Open shells are unrestricted, and so is a singlet where that was found to lower it. The main method is ωB97M-V, whose VV10 term is added after convergence, and B2GP-PLYP is a double hybrid. Each species has the spin that is lowest in ωB97M-V, unless all three other functionals put another lower. PBE0, and r²SCAN more so, tend to spread a hole or an extra electron too widely, which makes such ions too stable. An anion counts only if it holds its electron, in ωB97M-V and at its own structure, since the energy of one that doesn't depends on the basis.", "CCSD(T)": "On BHandHLYP's determinant of the same state, in x2c-QZVPPall with diffuse s to f functions (on H, x2c-TZVPPall with diffuse s and p). The empty orbitals are cut to the natural ones with fillings over about 10⁻⁴, and MP2 adds the rest. The valence is correlated, with the outer core of groups 1 to 12 and the filled d shell of groups 13 and 14. It isn't extrapolated to a complete basis.", "shared_terms": "Every method's value includes the same spin–orbit shift, from two-component X2C with Boettger's screening, in a split-valence basis, with 30% exact and 70% non-collinear Slater exchange, whose spin part is scaled where a transition metal's spin would otherwise change. In tests that scaling itself lowered a state by up to 0.14 eV (2% of an ionisation energy), and which states had it isn't recorded. The shift can also miss much of a degenerate level's lowering, which matters most in small radicals of heavy metals. Adiabatic values and thresholds are for 0 K, with the same unscaled zero-point energies. Vertical ones have none. An affinity is positive where the anion lies below the neutral.", "neutrals_whose_search_was_refined_in_PBE0-D3(BJ)_in_dft": ["Cp", "OCH3"]}, "checks_against_measurements": ["On 24 measured vertical ionisation energies of transition metals' compounds (d⁰ and d¹⁰ halides and oxides, metallocenes and two carbonyls), ωB97M-V is off by a mean of 0.22 eV (2.3%), which passes the limit of 5% that was set beforehand, as do its trends. It had no case like this one, so this counts as unchecked.", "On 23 measured adiabatic ionisation energies of transition metals' compounds (small oxides, carbonyls, Cp compounds and three monofluorides), ωB97M-V is off by a mean of 0.22 eV (2.9%), which passes the limit of 5% that was set beforehand, as do its trends. It had no case like this one, so this counts as unchecked.", "On 36 measured adiabatic electron affinities of transition metals' compounds (mostly oxides and carbonyls, with only two halides), ωB97M-V is off by a mean of 0.20 eV (9.8%), which passes the limit of 12% that was set beforehand, as do its trends. It had no case like this one, so this counts as unchecked.", "On 14 measured vertical detachment energies (two thirds of them of metal halides' closed-shell anions), ωB97M-V is off by a mean of 0.13 eV (2.7%), but that is too few to judge. It gave no value for 1 more. Its mean signed error is -2.0%, and its largest is 0.22 eV. Its differences between related molecules are 17% off, and 5 of the 5 that are clearly not zero have the right sign. The other methods' mean errors are PBE0-D3(BJ) 11.1% on 14, r²SCAN-D4 15.0% on 14, B2GP-PLYP-D3(BJ) 5.4% on 14, CCSD(T) 1.2% on 14.", "On 16 measured thresholds of dissociative ionisation (of halomethanes, three hydrides and three carbonyls), ωB97M-V is off by a mean of 0.25 eV (2.1%), which passes the limit of 3% that was set beforehand, as do its trends. It had no case like this one, so this counts as unchecked.", "Vertical affinities and the other thresholds have no check of their own."], "check_of_the_search": "120 of these molecules, of up to 25 atoms, were drawn at random and calculated again from other starts, with twice the search. Of 63 main-group ones, 59 kept their ionisation energies and adiabatic affinity within 0.05 eV (about 0.5% of an ionisation energy), and in 1 a value changed by over 0.2 eV or only one search found the ion. Of 57 with a transition metal, 54 kept their ionisation energies and adiabatic affinity within 0.05 eV (about 0.5% of an ionisation energy), and in none a value changed by over 0.2 eV or only one search found the ion.", "check_in_a_second_code": "Psi4 1.11 repeated ωB97M-V's single points for 56 small molecules drawn at random, from its own first guess and with no search for the electronic state. Of 99 adiabatic ionisation energies and affinities, 88 agree within 0.02 eV (about 0.2% of an ionisation energy, or 1% of an affinity), and 9 differ by over 0.1 eV. In 8 of those Psi4's total energies are the higher, as they would be if it stopped in a higher state. The median difference is 0.3 meV. ", "doubts": ["Some of these results are doubtful; see the notes after them."], "ionisation": {"vertical_ionisation_energy": {"eV": {"ωB97M-V": 6.19, "PBE0-D3(BJ)": 6.05, "r²SCAN-D4": 6.03, "B2GP-PLYP-D3(BJ)": 6.14, "CCSD(T)": 6.17}, "agreement": "They agree on its sign, and span 0.16 eV (3% of ωB97M-V's).", "of_which_eV": {"spin–orbit": 0.0}}, "adiabatic_ionisation_energy": {"eV": {"ωB97M-V": 6.01, "PBE0-D3(BJ)": 5.88, "r²SCAN-D4": 5.85, "B2GP-PLYP-D3(BJ)": 5.94, "CCSD(T)": 5.97}, "agreement": "They agree on its sign, and span 0.16 eV (3% of ωB97M-V's).", "of_which_eV": {"zero-point": 0.06, "spin–orbit": 0.0}}, "the_ion's_relaxation_from_the_neutral's_structure_in_ωB97M-V_eV": -0.24, "the_orbital_that_is_emptied_in_ωB97M-V": {"percent_on": {"Mo 4d": 84, "C 2p": 15}, "rms_radius_Å": 1.4, "without_that_electron_it_is_a": "quartet"}}, "attachment": {"vertical_electron_affinity": {"eV": {"ωB97M-V": 0.33, "PBE0-D3(BJ)": 0.24, "r²SCAN-D4": 0.3, "B2GP-PLYP-D3(BJ)": 0.02, "CCSD(T)": 0.5}, "agreement": "They leave its sign open, as one is within 0.05 eV of zero, and span 0.48 eV (145% of ωB97M-V's).", "of_which_eV": {"spin–orbit": 0.0}}, "adiabatic_electron_affinity": {"eV": {"ωB97M-V": 0.41, "PBE0-D3(BJ)": 0.3, "r²SCAN-D4": 0.36, "B2GP-PLYP-D3(BJ)": 0.08, "CCSD(T)": 0.57}, "agreement": "They agree on its sign, and span 0.49 eV (120% of ωB97M-V's).", "of_which_eV": {"zero-point": 0.06, "spin–orbit": 0.0}}, "anion's_vertical_detachment_energy": {"eV": {"ωB97M-V": 0.38, "PBE0-D3(BJ)": 0.28, "r²SCAN-D4": 0.33, "B2GP-PLYP-D3(BJ)": 0.07, "CCSD(T)": 0.55}, "agreement": "They agree on its sign, and span 0.48 eV (126% of ωB97M-V's).", "of_which_eV": {"spin–orbit": 0.0}}, "the_ion's_relaxation_from_the_neutral's_structure_in_ωB97M-V_eV": -0.02, "the_extra_electron's_orbital_in_the_relaxed_anion_in_ωB97M-V": {"percent_on": {"Mo 4d": 52, "Mo 5s": 39}, "rms_radius_Å": 2.0, "without_that_electron_it_is_a": "triplet"}}, "breaking": {"a_threshold_is": "The least energy that an electron has to bring, for two parts at rest in their lowest forms. An ion can appear later than that, since no barrier or rate of breaking is calculated, and attachment happens only at the molecule's resonances, which aren't calculated either. A negative threshold means that the step gives out energy. To break a bond into neutrals or an ion pair, an electron usually has to excite the molecule first, which can take several eV more than the energy given. Only the breaks that are listed were calculated, and another, such as one within a ligand or the loss of H2 or HX, may need less.", "breaks": [{"parts": [{"species": "Mo(OMe)", "name": "methoxomolybdenum", "spins": {"Mo(OMe)": "sextet", "Mo(OMe)⁺": "quintet", "Mo(OMe)⁻": "quintet"}, "in_ωB97M-V_eV": {"adiabatic ionisation energy": 7.11, "adiabatic electron affinity": 0.74}}, {"species": "Cp", "name": "cyclopentadienyl radical", "spins": {"Cp": "doublet", "Cp⁺": "triplet", "Cp⁻": "singlet"}, "in_ωB97M-V_eV": {"adiabatic ionisation energy": 8.32, "adiabatic electron affinity": 1.78}}], "thresholds": [{"bond dissociation energy at 0 K": "MoCp(OMe) → Mo(OMe) + Cp", "eV": {"ωB97M-V": 4.21, "PBE0-D3(BJ)": 4.06, "r²SCAN-D4": 3.87, "B2GP-PLYP-D3(BJ)": 4.48, "CCSD(T)": 4.39}, "agreement": "They agree on its sign, and span 0.61 eV (14% of ωB97M-V's).", "of_which_eV": {"zero-point": -0.17, "spin–orbit": 0.0}}, {"dissociative ionisation": "e⁻ + MoCp(OMe) → Mo(OMe)⁺ + Cp + 2 e⁻", "eV": {"ωB97M-V": 11.31, "PBE0-D3(BJ)": 11.24, "r²SCAN-D4": 11.05, "B2GP-PLYP-D3(BJ)": 11.51, "CCSD(T)": 11.49}, "agreement": "They agree on its sign, and span 0.46 eV (4% of ωB97M-V's).", "of_which_eV": {"zero-point": -0.17, "spin–orbit": 0.0}, "dissociation_energy_of_MoCp(OMe)⁺_into_these_in_ωB97M-V_eV": 5.31}, {"dissociative ionisation": "e⁻ + MoCp(OMe) → Mo(OMe) + Cp⁺ + 2 e⁻", "eV": {"ωB97M-V": 12.53, "PBE0-D3(BJ)": 12.31, "r²SCAN-D4": 12.07, "B2GP-PLYP-D3(BJ)": 12.66, "CCSD(T)": 12.78}, "agreement": "They agree on its sign, and span 0.71 eV (6% of ωB97M-V's).", "of_which_eV": {"zero-point": -0.09, "spin–orbit": 0.0}, "dissociation_energy_of_MoCp(OMe)⁺_into_these_in_ωB97M-V_eV": 6.52}, {"dissociative attachment": "e⁻ + MoCp(OMe) → Mo(OMe)⁻ + Cp", "eV": {"ωB97M-V": 3.47, "PBE0-D3(BJ)": 3.56, "r²SCAN-D4": 3.4, "B2GP-PLYP-D3(BJ)": 3.85, "CCSD(T)": 3.59}, "agreement": "They agree on its sign, and span 0.45 eV (13% of ωB97M-V's).", "of_which_eV": {"zero-point": -0.19, "spin–orbit": -0.01}, "dissociation_energy_of_MoCp(OMe)⁻_into_these_in_ωB97M-V_eV": 3.87}, {"dissociative attachment": "e⁻ + MoCp(OMe) → Mo(OMe) + Cp⁻", "eV": {"ωB97M-V": 2.42, "PBE0-D3(BJ)": 2.33, "r²SCAN-D4": 2.18, "B2GP-PLYP-D3(BJ)": 2.64, "CCSD(T)": 2.57}, "agreement": "They agree on its sign, and span 0.46 eV (19% of ωB97M-V's).", "of_which_eV": {"zero-point": -0.17, "spin–orbit": 0.0}, "dissociation_energy_of_MoCp(OMe)⁻_into_these_in_ωB97M-V_eV": 2.83}, {"ion pair": "e⁻ + MoCp(OMe) → Mo(OMe)⁺ + Cp⁻ + e⁻", "eV": {"ωB97M-V": 9.53, "PBE0-D3(BJ)": 9.51, "r²SCAN-D4": 9.36, "B2GP-PLYP-D3(BJ)": 9.67, "CCSD(T)": 9.67}, "agreement": "They agree on its sign, and span 0.31 eV (3% of ωB97M-V's).", "of_which_eV": {"zero-point": -0.17, "spin–orbit": 0.0}}]}, {"parts": [{"species": "MoCp", "name": "(cyclopentadienyl)molybdenum", "spins": {"MoCp": "sextet", "MoCp⁺": "triplet", "MoCp⁻": "septet"}, "in_ωB97M-V_eV": {"adiabatic ionisation energy": 5.75, "adiabatic electron affinity": 0.94}}, {"species": "OCH3", "name": "methoxy radical", "spins": {"OCH3": "doublet", "OCH3⁺": "singlet", "OCH3⁻": "singlet"}, "in_ωB97M-V_eV": {"adiabatic ionisation energy, to OCH3⁺ (rearranged)": 7.17, "adiabatic electron affinity": 1.46}, "notes": ["OCH3⁺ has 1 stretched or broken C–H bond (1.89 Å) and 1 new O–H contact at a bonding distance (0.98 Å).", "In the search's def2-SVP, the lowest form with the neutral's bonds is a triplet 3.5 eV higher, which may not be a minimum."]}], "thresholds": [{"bond dissociation energy at 0 K": "MoCp(OMe) → MoCp + OCH3", "eV": {"ωB97M-V": 4.84, "PBE0-D3(BJ)": 4.73, "r²SCAN-D4": 4.7, "B2GP-PLYP-D3(BJ)": 5.13, "CCSD(T)": 5.09}, "agreement": "They agree on its sign, and span 0.43 eV (9% of ωB97M-V's).", "of_which_eV": {"zero-point": -0.17, "spin–orbit": -0.01}}, {"dissociative ionisation": "e⁻ + MoCp(OMe) → MoCp⁺ + OCH3 + 2 e⁻", "eV": {"ωB97M-V": 10.59, "PBE0-D3(BJ)": 10.52, "r²SCAN-D4": 10.63, "B2GP-PLYP-D3(BJ)": 10.76, "CCSD(T)": 10.86}, "agreement": "They agree on its sign, and span 0.34 eV (3% of ωB97M-V's).", "of_which_eV": {"zero-point": -0.14, "spin–orbit": -0.01}, "dissociation_energy_of_MoCp(OMe)⁺_into_these_in_ωB97M-V_eV": 4.59}, {"dissociative ionisation": "e⁻ + MoCp(OMe) → MoCp + OCH3⁺ (rearranged) + 2 e⁻", "eV": {"ωB97M-V": 12.02, "PBE0-D3(BJ)": 12.1, "r²SCAN-D4": 12.14, "B2GP-PLYP-D3(BJ)": 12.31, "CCSD(T)": 12.23}, "agreement": "They agree on its sign, and span 0.29 eV (2% of ωB97M-V's).", "of_which_eV": {"zero-point": -0.06, "spin–orbit": -0.01}, "dissociation_energy_of_MoCp(OMe)⁺_into_these_in_ωB97M-V_eV": 6.01}, {"dissociative attachment": "e⁻ + MoCp(OMe) → MoCp⁻ + OCH3", "eV": {"ωB97M-V": 3.9, "PBE0-D3(BJ)": 3.76, "r²SCAN-D4": 3.64, "B2GP-PLYP-D3(BJ)": 4.18, "CCSD(T)": 3.97}, "agreement": "They agree on its sign, and span 0.54 eV (14% of ωB97M-V's).", "of_which_eV": {"zero-point": -0.18, "spin–orbit": 0.0}, "dissociation_energy_of_MoCp(OMe)⁻_into_these_in_ωB97M-V_eV": 4.3}, {"dissociative attachment": "e⁻ + MoCp(OMe) → MoCp + OCH3⁻", "eV": {"ωB97M-V": 3.38, "PBE0-D3(BJ)": 3.36, "r²SCAN-D4": 3.31, "B2GP-PLYP-D3(BJ)": 3.63, "CCSD(T)": 3.55}, "agreement": "They agree on its sign, and span 0.32 eV (9% of ωB97M-V's).", "of_which_eV": {"zero-point": -0.2, "spin–orbit": -0.01}, "dissociation_energy_of_MoCp(OMe)⁻_into_these_in_ωB97M-V_eV": 3.79}, {"ion pair": "e⁻ + MoCp(OMe) → MoCp⁺ + OCH3⁻ + e⁻", "eV": {"ωB97M-V": 9.13, "PBE0-D3(BJ)": 9.15, "r²SCAN-D4": 9.24, "B2GP-PLYP-D3(BJ)": 9.26, "CCSD(T)": 9.32}, "agreement": "They agree on its sign, and span 0.19 eV (2% of ωB97M-V's).", "of_which_eV": {"zero-point": -0.17, "spin–orbit": -0.01}}]}], "notes": ["In ωB97M-V the lowest dissociative ionisation here is e⁻ + MoCp(OMe) → MoCp⁺ + OCH3 + 2 e⁻, at 10.59 eV. It's the lowest in the other methods too.", "In ωB97M-V the lowest dissociative attachment here is e⁻ + MoCp(OMe) → Mo(OMe) + Cp⁻, at 2.42 eV. It's the lowest in the other methods too."]}, "structures": [{"species": "MoCp(OMe)", "spin": "triplet", "⟨S²⟩_in_ωB97M-V": 2.01, "spins_relaxed": ["singlet", "triplet", "quintet"], "starts_relaxed": {"by the learned potential": 102, "by DFT": 3}, "in_ωB97X-D3(BJ)": {"parts": [{"part": "Mo", "count": 1, "Hirshfeld_charge_e": 0.41, "Hirshfeld_spin": 1.77}, {"part": "Cp", "count": 1, "distances_Å": {"Mo–C": [2.176, 2.18, 2.264, 2.272, 2.327]}, "Hirshfeld_charge_e": -0.2, "Hirshfeld_spin": 0.19}, {"part": "OMe", "count": 1, "distances_Å": {"Mo–O": 1.863}, "Hirshfeld_charge_e": -0.2, "Hirshfeld_spin": 0.04}], "angles_degrees": {"Cp–Mo–O": [175]}, "zero_point_energy_eV": 3.418, "atoms_Å": "Mo 0.000 0.000 0.000; C 1.091 -1.827 -0.458; C 1.395 -0.916 -1.531; C 0.192 -0.637 -2.229; C -0.870 -1.343 -1.612; C -0.332 -2.094 -0.510; H 1.815 -2.301 0.203; H 2.377 -0.510 -1.771; H 0.089 0.064 -3.058; H -1.915 -1.314 -1.920; H -0.880 -2.805 0.108; C -0.426 2.001 2.528; O -0.268 1.238 1.367; H 0.529 2.072 3.077; H -1.178 1.543 3.193; H -0.760 3.021 2.273"}}, {"species": "MoCp(OMe)⁺", "spin": "quartet", "⟨S²⟩_in_ωB97M-V": 3.77, "spins_relaxed": ["doublet", "quartet"], "electronic_energies_of_other_low_spins_over_this_one_eV": {"doublet": {"ωB97M-V": 0.41, "PBE0-D3(BJ)": 0.5, "r²SCAN-D4": 0.5, "B2GP-PLYP-D3(BJ)": 0.49, "note": "This is a mixture of spins (⟨S²⟩ is 1.34 in ωB97M-V), so the pure doublet's gap may differ much."}}, "starts_relaxed": {"by the learned potential": 44, "by DFT": 5}, "in_ωB97X-D3(BJ)": {"parts": [{"part": "Mo", "count": 1, "Hirshfeld_charge_e": 0.75, "Hirshfeld_spin": 2.76}, {"part": "Cp", "count": 1, "distances_Å": {"Mo–C": [2.306, 2.306, 2.307, 2.307, 2.308]}, "Hirshfeld_charge_e": 0.28, "Hirshfeld_spin": 0.21}, {"part": "OMe", "count": 1, "distances_Å": {"Mo–O": 1.812}, "Hirshfeld_charge_e": -0.03, "Hirshfeld_spin": 0.03}], "angles_degrees": {"Cp–Mo–O": [180]}, "zero_point_energy_eV": 3.48, "atoms_Å": "Mo 0.000 0.000 0.000; C -1.458 -1.467 1.023; C -0.617 -2.219 0.155; C 0.721 -2.100 0.628; C 0.706 -1.274 1.788; C -0.641 -0.883 2.032; H -2.539 -1.350 0.925; H -0.939 -2.780 -0.724; H 1.604 -2.553 0.175; H 1.575 -0.984 2.380; H -0.986 -0.240 2.844; C 0.446 2.632 -1.830; O 0.244 1.470 -1.030; H 1.525 2.835 -1.895; H -0.069 3.481 -1.359; H 0.035 2.449 -2.832"}}, {"species": "MoCp(OMe)⁻", "spin": "doublet", "⟨S²⟩_in_ωB97M-V": 0.76, "spins_relaxed": ["doublet", "quartet", "sextet"], "starts_relaxed": {"by the learned potential": 66, "by DFT": 7}, "in_ωB97X-D3(BJ)": {"parts": [{"part": "Mo", "count": 1, "Hirshfeld_charge_e": 0.08, "Hirshfeld_spin": 0.88}, {"part": "Cp", "count": 1, "distances_Å": {"Mo–C": [2.177, 2.188, 2.273, 2.293, 2.346]}, "Hirshfeld_charge_e": -0.69, "Hirshfeld_spin": 0.13}, {"part": "OMe", "count": 1, "distances_Å": {"Mo–O": 1.898}, "Hirshfeld_charge_e": -0.38, "Hirshfeld_spin": -0.01}], "angles_degrees": {"Cp–Mo–O": [174]}, "zero_point_energy_eV": 3.359, "atoms_Å": "Mo 0.000 0.000 0.000; C 1.109 -1.825 -0.424; C 1.415 -0.932 -1.516; C 0.216 -0.684 -2.233; C -0.845 -1.390 -1.617; C -0.315 -2.110 -0.488; H 1.838 -2.308 0.229; H 2.397 -0.529 -1.766; H 0.113 0.003 -3.075; H -1.885 -1.377 -1.943; H -0.860 -2.837 0.115; C -0.408 1.985 2.557; O -0.275 1.264 1.389; H 0.549 2.032 3.117; H -1.166 1.533 3.231; H -0.726 3.030 2.353"}}], "notes_on_the_results": {"doubts": ["CCSD(T) is unsure, since its triples move it by 0.65 eV for e⁻ + MoCp(OMe) → Mo(OMe) + Cp⁺ + 2 e⁻.", "In the reference determinant of B2GP-PLYP-D3(BJ), MoCp(OMe)⁻ is a mixture of spins (⟨S²⟩ is 1.50, against 0.75 for a pure doublet), which makes B2GP-PLYP-D3(BJ) less sure.", "In B2GP-PLYP-D3(BJ), MoCp(OMe)⁻ slid away from the electronic state that it started in.", "In the reference determinant of B2GP-PLYP-D3(BJ), MoCp(OMe)⁻ at the neutral's structure is a mixture of spins (⟨S²⟩ is 1.54, against 0.75 for a pure doublet), which makes B2GP-PLYP-D3(BJ) less sure.", "In B2GP-PLYP-D3(BJ), MoCp(OMe)⁻ at the neutral's structure slid away from the electronic state that it started in."]}, "run_times": ["search over shapes, conformers and spins, with the learned potential OrbMol-v2, 3 runs (6 to 16 atoms): 32 to 126 s each on 4 vCPUs (AMD EPYC).", "ωB97X-D3(BJ) relaxations of a neutral species, with its vibrations, and its single points in four functionals and with spin–orbit coupling, and its ions at that structure, its Hartree–Fock orbitals and its dipole in small fields, in PySCF, 2 runs (11 to 16 atoms): 1,781 to 2,303 s each on 8 vCPUs (AMD EPYC).", "CCSD(T) in a quadruple-zeta basis, in PySCF, 5 runs (16 atoms): 6,470 to 12,666 s each on 32 vCPUs (AMD EPYC, Intel Xeon).", "search over the ions' shapes, conformers and spins, with the learned potential OrbMol-v2, 5 runs (5 to 16 atoms): 28 to 108 s each on 4 vCPUs (AMD EPYC, Intel Xeon).", "ωB97X-D3(BJ) relaxations of a cation, with its vibrations, and its single points in four functionals and with spin–orbit coupling, in PySCF, 2 runs (11 to 16 atoms): 1,416 to 2,054 s each on 8 vCPUs (AMD EPYC).", "ωB97X-D3(BJ) relaxations of an anion, with its vibrations, and its single points in four functionals and with spin–orbit coupling, in PySCF, 2 runs (11 to 16 atoms): 2,352 to 2,725 s each on 8 vCPUs (AMD EPYC).", "CCSD(T) in a quadruple-zeta basis, in PySCF, with no result as it passed its time limit: 21,604 s on 32 vCPUs (AMD EPYC).", "CCSD(T) in a quadruple-zeta basis, in PySCF (16 atoms): 7,246 s on 60 vCPUs (AMD EPYC).", "ωB97X-D3(BJ) relaxations of a neutral species, with its vibrations, and its single points in four functionals and with spin–orbit coupling, and its ions at that structure, its Hartree–Fock orbitals and its dipole in small fields, in PySCF, 3 runs (5 to 10 atoms): 64 to 771 s each on 4 vCPUs (AMD EPYC).", "CCSD(T) in a quadruple-zeta basis, in PySCF, 9 runs (6 to 10 atoms): 145 to 505 s each on 8 vCPUs (AMD EPYC, Intel Xeon).", "ωB97X-D3(BJ) relaxations of a cation, with its vibrations, and its single points in four functionals and with spin–orbit coupling, in PySCF, 3 runs (5 to 10 atoms): 71 to 537 s each on 4 vCPUs (AMD EPYC, Intel Xeon).", "ωB97X-D3(BJ) relaxations of an anion, with its vibrations, and its single points in four functionals and with spin–orbit coupling, in PySCF, 3 runs (5 to 10 atoms): 70 to 464 s each on 4 vCPUs (AMD EPYC, Intel Xeon).", "CCSD(T) in a quadruple-zeta basis, in PySCF, 6 runs (11 atoms): 1,171 to 2,274 s each on 16 vCPUs (AMD EPYC, Intel Xeon).", "CCSD(T) in a quadruple-zeta basis, in PySCF, 3 runs (5 atoms): 11 to 30 s each on 4 vCPUs (AMD EPYC)."]}